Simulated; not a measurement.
{"formula": "CaLaGa3", "space_group": "Cmcm", "property": "relaxed structure and formation energy", "method": {"name": "r²SCAN", "program": "dft", "known_error": "On alloys and other crystals with few anions or none in our tests, it missed measured formation enthalpies by 0.05 eV per atom and volumes by 1.5% on average. Its competing phases and elements may have used any of our builds. Put on one zero, their energies agreed within 0.13 meV per atom in nine of ten, but about one magnetic run in fifty ended in another state."}, "notes": ["A learned potential took the relaxation's first steps, and DFT finished it. No distortion of lower symmetry was looked for, except any that an order of spins or orbitals brings, so the crystal may be unstable against one.", "The hull is built from a list of measured and predicted phases of these elements, in the same method. Most of those were relaxed by a learned potential and then loosely by DFT, which in a few left the potential's cell as it was.", "The states at the Fermi level are averaged over about 0.1 eV.", "A label such as Ga1 counts that element's sites, in the structure's order.", "The formation energy is relative to fcc Ca, double hcp La and α-Ga.", "Our list of phases has no other structure of this formula, so none was compared."], "structure": {"cell": {"a": 4.449, "b": 26.17, "c": 4.28}, "sites": [["Ca", "4c", 0, 0.2043, 0.25], ["La", "4c", 0, 0.9283, 0.25], ["Ga", "4c", 0, 0.329, 0.25], ["Ga", "4c", 0, 0.524, 0.25], ["Ga", "4c", 0, 0.6191, 0.25]], "relaxed_in": "r²SCAN", "before_relaxation": {"source": "a calculated one from the Alexandria database", "space_group": "Cmcm", "cell": {"a": 4.407, "b": 26.409, "c": 4.319}, "sites": [["Ca", "4c", 0, 0.2047, 0.25], ["La", "4c", 0, 0.9284, 0.25], ["Ga", "4c", 0, 0.3284, 0.25], ["Ga", "4c", 0, 0.524, 0.25], ["Ga", "4c", 0, 0.619, 0.25]]}}, "values": {"formation_energy_eV_per_atom": -0.708, "energy_above_hull_meV_per_atom": 0, "cohesive_energy_eV_per_atom": 3.61, "band_gap_eV": 0.0, "states_at_fermi_level_per_eV_per_atom": 0.51, "unenhanced_sommerfeld_coefficient_mJ_per_K2_per_mol_of_atoms": 1.2, "density_g_per_cm3": 5.17, "volume_Å3_per_atom": 24.92, "magnetic_order": "none", "dimensions_of_bonding": 3, "is_polar": false, "nearest_neighbours_Å": {"Ga–Ga": 2.48, "Ca–Ga": 3.15, "La–Ga": 3.33}, "neighbours": {"Ca": "7 Ga (2 at 3.15, 4 at 3.21 and 1 at 3.26 Å) and 4 Ca at 3.91 Å", "La": "12 Ga (8 at 3.33, 2 at 3.35 and 2 at 3.42 Å)", "Ga1": "2 Ga at 2.53 Å (115° apart), 5 Ca (4 at 3.21 and 1 at 3.26 Å) and 2 La at 3.42 Å", "Ga2": "3 Ga (2 at 2.48 and 1 at 2.49 Å) and 6 La (4 at 3.33 and 2 at 3.35 Å)", "Ga3": "3 Ga (1 at 2.49 and 2 at 2.53 Å), 2 Ca at 3.15 Å and 4 La at 3.33 Å"}, "lowest_mixture_of_other_formulas": [{"formula": "Ca2LaGa4", "space_group": "Immm", "share_of_atoms": 0.7, "formation_energy_eV_per_atom": -0.66, "structure_is_from": "Alexandria"}, {"formula": "LaGa2", "space_group": "P6/mmm", "share_of_atoms": 0.3, "formation_energy_eV_per_atom": -0.819, "structure_is_from": "the Materials Project"}], "energy_above_that_mixture_meV_per_atom": -1}, "notes_on_the_results": {"notes": ["The relaxed crystal is itself among the listed phases, one from Alexandria.", "No lower state came from starting with parallel or opposed spins."]}, "run_times": {"relaxation_and_ground_state": ["The learned potential PET-MAD, first guess at the structure, which DFT may not use (10 atoms): 16 s on 4 vCPUs (Intel Xeon).", "r²SCAN single point, 11 runs: from 7 s (10 atoms, 128 k-points, light settings) to 55 s (20 atoms, 80 k-points, spin-polarised, light settings) on 4 vCPUs, summing to 4.4 min.", "r²SCAN single point (20 atoms, 98 k-points, spin-polarised, light settings): 3 s on one H100 GPU.", "r²SCAN single point (20 atoms, 80 k-points, spin-polarised, light settings): 21 s on 16 vCPUs (AMD EPYC 7R43).", "r²SCAN relaxation (10 atoms, 144 k-points, 6 steps): 24 s on 4 vCPUs (Intel Xeon 6975P-C).", "r²SCAN single point with band energies (10 atoms, 243 k-points, bands at 182 k-points): 39 s on 4 vCPUs (Intel Xeon Platinum 8488C).", "Together these used 28 vCPU-minutes and 3 s of an H100."]}}